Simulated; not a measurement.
{"formula": "NiFe2O4", "space_group": "Imma", "property": "the elastic constants, and the bulk, shear and Young's moduli", "method": {"name": "small strains, starting from the crystal as relaxed in revTPSS", "program": "VASP 6.6.1", "run_in": "revTPSS", "as_run": ["VASP strained the relaxed crystal, in revTPSS."], "in_general": "The cell is strained slightly along each independent direction, its atoms are relaxed, and the elastic constants are read from the stresses, in the ground state's own method and magnetic order. The moduli are Hill's means for a dense polycrystal at 0 K. They say how a perfect crystal gives at first, and nothing of when it yields or breaks. Our DFT code, VASP or ABINIT gives the forces and stresses, and our own scripts fit the constants to them. Outside our DFT code they also relax the atoms, and they correct VASP's stress for its cutoff.", "caveats": ["The ground state's runs didn't search the filling of the open d or f shell, so a state of lower energy, perhaps with a gap, may have been missed.", "The real crystal is a cubic inverse spinel, with Ni and Fe mixed on the octahedral sites. This is an ordered model of it, in Imma, whose a and b axes lie at 45° to the cube's."]}, "notes": ["VASP strained the relaxed crystal, in revTPSS."], "structure": {"cell": {"a": 5.838, "b": 5.769, "c": 8.163}, "sites": [["Ni", "4a", 0, 0, 0], ["Fe", "4c", 0.25, 0.25, 0.25], ["Fe", "4e", 0, 0.25, 0.6176], ["O", "8h", 0, 0.0253, 0.248], ["O", "8i", 0.2364, 0.25, 0.0152]], "relaxed_in": "revTPSS", "starting_structure": "a calculated one from the Materials Project"}, "values": {"bulk_modulus_in_GPa": null, "shear_modulus_in_GPa": null, "Young's_modulus_in_GPa": null}, "notes_on_the_results": {"notes": ["Stiffness: no result. A strained cell's calculation didn't finish."]}, "run_times": {"this_calculation": ["The learned potential PET-OMat, finite-difference Hessian to precondition DFT's relaxation (14 atoms): 10 s on 4 vCPUs (Intel Xeon).", "VASP, revTPSS relaxation in a fixed cell for the elastic constants, unfinished (14 atoms, 10×10×10 k-mesh, spin-polarised): 5.0 h on 32 vCPUs (AMD EPYC).", "Together these used 160 vCPU-hours."]}}